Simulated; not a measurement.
{"series": "RuH2(PF3)2*, on the clean faces of conductors", "what_changes": "the face", "about": "These values are gathered from the members' own records, and the series may have further members that aren't given here. A pair of members is compared in the methods that have both. The methods disagree on it if two put it in opposite orders, each by more than any stated margin, and it's otherwise too close to tell if one is within that margin. Signs are counted likewise. A percentage is null where the mean size is within the margin. Agreement between methods doesn't show that they're right.", "quantities": [{"quantity": "the energy of Ru(solid) + 6 HF(g) + 2 PH3(g) → RuH2(PF3)2* + 5 H2(g), in eV", "methods_and_checks": ["Plane-wave PAW DFT. rev-vdW-DF2 made the structures and vibrations, from starts that learned potentials proposed, and r²SCAN+rVV10, optB88-vdW and RPBE are single points on those structures. optB88-vdW is close kin to rev-vdW-DF2, so their agreement shows little, and RPBE has no dispersion, so it binds large fragments too weakly. A star marks what is adsorbed. Each fragment is alone in its cell on a clean face, where a film that grows is crowded and rough. Energies are electronic, with no zero-point energy unless they say so. Against 9 binding energies of H, O and small molecules on Ru, Rh and Ir, derived from measurements, the mean absolute error was 0.33 eV (29% of the mean size) in rev-vdW-DF2, 0.49 (43%) in r²SCAN+rVV10, 0.33 (29%) in optB88-vdW and 0.29 (25%) in RPBE. In rev-vdW-DF2, all of them were too strong. RPBE's error is mostly that of NH₃ and two alkanes, which it binds too weakly or not at all. In rev-vdW-DF2, 7 differences between them of over 0.2 eV (0.61 on average) were 25% off, and 100% had the right sign. So rev-vdW-DF2 missed our pass mark (0.2 eV and 25%, with differences under 50% off and 85% right in sign). Trends between faces are barely tested. No measured case had a halogen, a precursor or a large ligand, or was on Mo or a compound. In all 26 whole reactions that were checked against tabulated enthalpies (of metal halides, carbonyls and RuO₄), all four methods put the way from the gaseous precursor to the film too far uphill, by a mean 1.6 to 1.9 eV a molecule (47% to 57% of the mean size). Their spread doesn't show this error, and how it's shared among the steps is unknown."], "members": [{"member": "CsCl-type RuSi(110)", "rev-vdW-DF2": -5.31, "r²SCAN+rVV10": -6.18, "optB88-vdW": -5.57, "RPBE": -3.45}, {"member": "Ru(0001)", "note": "It has a ligand that touches its Ru only by another atom than the usual P, which is 3.42 Å away.", "rev-vdW-DF2": -5.53, "r²SCAN+rVV10": -6.54, "optB88-vdW": -5.84, "RPBE": -3.38}, {"member": "RuAl(100)", "note": "In DFT 1 of its 4 starts didn't stay whole, and the lowest of those became RuH2(PF2)(PF3)* + F*, so this minimum may be a high and short-lived one, whose energy is no guide to how strongly the face binds it.", "rev-vdW-DF2": -6.82, "r²SCAN+rVV10": -7.46, "optB88-vdW": -7.18, "RPBE": -5.26}, {"member": "RuAl(110)", "note": "It has a ligand that touches its Ru only by another atom than the usual P, which is 3.58 Å away. It is 0.13 eV higher in rev-vdW-DF2 in the lowest pose found with no bond past the usual limit.", "rev-vdW-DF2": -5.54, "r²SCAN+rVV10": -6.4, "optB88-vdW": -5.84, "RPBE": -3.57}], "agreement": {"margin": 0.05, "all methods but RPBE": {"on_each_member's_sign": {"agree": 4, "disagree": 0}, "on_each_pair's_order": {"agree": 5, "disagree": 0, "too_close_to_tell": 1}}, "all methods": {"on_each_member's_sign": {"agree": 4, "disagree": 0}, "on_each_pair's_order": {"agree": 4, "disagree": 2}}, "r²SCAN+rVV10 against rev-vdW-DF2": {"on_each_member's_sign": {"agree": 4, "disagree": 0}, "on_each_pair's_order": {"agree": 5, "disagree": 0, "too_close_to_tell": 1}, "mean_difference": -0.845, "mean_absolute_difference_as_percent_of_the_mean_size": 14.6, "mean_absolute_difference_in_changes_between_members_as_percent_of_their_mean_size": 24.7}, "optB88-vdW against rev-vdW-DF2": {"on_each_member's_sign": {"agree": 4, "disagree": 0}, "on_each_pair's_order": {"agree": 5, "disagree": 0, "too_close_to_tell": 1}, "mean_difference": -0.307, "mean_absolute_difference_as_percent_of_the_mean_size": 5.3, "mean_absolute_difference_in_changes_between_members_as_percent_of_their_mean_size": 6.8}, "RPBE against rev-vdW-DF2": {"on_each_member's_sign": {"agree": 4, "disagree": 0}, "on_each_pair's_order": {"agree": 4, "disagree": 1, "too_close_to_tell": 1}, "mean_difference": 1.89, "mean_absolute_difference_as_percent_of_the_mean_size": 32.5, "mean_absolute_difference_in_changes_between_members_as_percent_of_their_mean_size": 41.4}}}]}